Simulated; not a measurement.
{"material": "amorphous B₀.₈Si₀.₂O₁.₆ on Si₃Ge", "family": "amorphous insulators on silicon, germanium and other cubic channels", "design": {"channel": "Si3Ge", "host": "B", "guest": "Si", "share": 0.2, "nitrogen": 0}, "what": "one periodic stack of amorphous B₀.₈Si₀.₂O₁.₆ and Si₃Ge(001), with two interfaces", "formula": "B44Ge24O104Si75", "method": "A stack is periodic, with two abrupt interfaces on Si₃Ge(001), and has no native oxide, interlayer, hydrogen or fixed charge. The insulator has just enough extra anions to take the electrons of the faces' cut bonds. The channel is an unstrained, ordered cell of eight atoms, and not a random alloy. The insulator was melted and quenched between the faces by the learned potential PET-MAD, with every mass set to 25 u, under restraints that keep the channel whole, its back bonds free of anions, the anions apart and the film unpolarised. Then r²SCAN relaxed it for up to about eight steps at one k-point, with the channel's inner planes held, and lined up the two sides by the potentials at their atoms. The insulator's edges are medians over 6 cells of the glass alone, which PET-MAD quenched and r²SCAN relaxed. They are from PBE0 with 1/ε∞ of exact exchange, in one snapshot of PET-MAD's zero-point and 300 K vibrations. The channel's edges are HSE06's at r²SCAN's lattice, with the valence edge raised as spin–orbit coupling raises r²SCAN's. The code is our DFT code, but for the channel's lattice and spin–orbit shift and the glass's ε∞, which are VASP's.", "check_against_measurements": {"summary": "This method failed its check, against internal photoemission from one group on 12 channels and photoemission from seven groups on silicon. Between channels, a change in the insulator's conduction edge over the channel's valence edge was 0.68 eV off (root mean square), where 0.5 was allowed and predicting no change gives 0.70. A change of insulator was 0.69 eV off for electrons, against 0.64, and 0.87 for holes, against 0.92. Without silica, both were about twice as far off as predicting no change. Against internal photoemission, the conduction edges of insulators other than silica lay 0.5 eV too low on silicon, on average, and 0.5 eV too high on germanium. Barriers for holes were 0.7 eV too high on average, and Al₂O₃'s and HfO₂'s on silicon 0.9 to 2.3 eV too high. Nine of the alloy channels weren't compared, SiGe among them. The channel's gap, which the barrier for electrons subtracts, is unchecked, as are the density, the permittivity and the bonds.", "properties": {}}, "caveats": ["The potential feels no long-range field, and it sets where the ions near the interface end up, and so the interface's dipole. Melting eight pairs again in r²SCAN moved their mean barriers by up to 0.7 eV, and the standard errors leave that out.", "A stack has a gap if r²SCAN gives it over 0.3 eV at its one k-point. The others are averaged in, and the mean is unsound if they are the majority.", "By our own rule, a cell is partly crystallised if its cations' strongest Bragg peak is over half a perfect crystal's. Glassy ones have 0.15 to 0.4 of it, and some lie between.", "The hybrid's gaps of these glasses can miss those of real films by about 2 eV either way. Silica's is 9.9 eV against a measured 8.9 (Afanas'ev and Stesmans, 2000)."], "this_stack": {"electron_barrier_ev": 3.928, "hole_barrier_ev": 5.54, "r2scan_gap_at_one_k_point_ev": 1.214}, "mean_of_all_stacks": {"electron_barrier_ev": 4.033, "hole_barrier_ev": 5.435, "percent_with_a_gap": 80.0}, "partly_crystallised": false, "strongest_bragg_peak_of_the_cations": 0.203, "mean_atom_of_the_channel_faces": {"bonds_to_insulator_anions": 2.0, "bonds_to_insulator_cations": 0.0, "bonds_along_the_face": 0.0, "share_with_under_four_bonds": 0.0}, "largest_force_left_ev_angstrom": 0.104, "quench_ps": 13.8, "structure_from_learned_potential": {"lattice_angstrom": [[10.99, 0.0, 0.0], [0.0, 10.99, 0.0], [0.0, 0.0, 34.068]], "sites_fractional": [["Si", 0.9782, 0.9826, 0.4014], ["Si", 0.2362, 0.2334, 0.4042], ["Si", 0.0277, 0.5309, 0.4046], ["Si", 0.2404, 0.7247, 0.4052], ["Si", 0.5246, 0.0337, 0.4007], ["Si", 0.7353, 0.2286, 0.4034], ["Si", 0.5069, 0.4888, 0.4057], ["Si", 0.7676, 0.7823, 0.4025], ["Ge", 0.1278, 0.3806, 0.3655], ["Si", 0.3782, 0.1345, 0.3626], ["Ge", 0.1315, 0.8722, 0.3664], ["Si", 0.3827, 0.6201, 0.3656], ["Ge", 0.6301, 0.3717, 0.3634], ["Si", 0.8775, 0.1273, 0.3621], ["Ge", 0.6214, 0.8795, 0.3624], ["Si", 0.8775, 0.6306, 0.3661], ["Si", 0.002, 0.2541, 0.3236], ["Ge", 0.2535, 0.0009, 0.3238], ["Si", 0.0015, 0.7517, 0.3238], ["Ge", 0.2551, 0.5015, 0.323], ["Si", 0.5009, 0.254, 0.3219], ["Ge", 0.7517, 0.0031, 0.3213], ["Si", 0.4983, 0.7487, 0.3236], ["Ge", 0.7557, 0.5033, 0.3239], ["Si", 0.1236, 0.1264, 0.2823], ["Si", 0.3764, 0.3736, 0.2823], ["Si", 0.1236, 0.6264, 0.2823], ["Si", 0.3764, 0.8736, 0.2823], ["Si", 0.6236, 0.1264, 0.2823], ["Si", 0.8764, 0.3736, 0.2823], ["Si", 0.6236, 0.6264, 0.2823], ["Si", 0.8764, 0.8736, 0.2823], ["Si", 0.9986, 0.0014, 0.2428], ["Si", 0.2514, 0.2486, 0.2428], ["Si", 0.9986, 0.5014, 0.2428], ["Si", 0.2514, 0.7486, 0.2428], ["Si", 0.4986, 0.0014, 0.2428], ["Si", 0.7514, 0.2486, 0.2428], ["Si", 0.4986, 0.5014, 0.2428], ["Si", 0.7514, 0.7486, 0.2428], ["Ge", 0.1236, 0.3736, 0.2025], ["Si", 0.3764, 0.1264, 0.2025], ["Ge", 0.1236, 0.8736, 0.2025], ["Si", 0.3764, 0.6264, 0.2025], ["Ge", 0.6236, 0.3736, 0.2025], ["Si", 0.8764, 0.1264, 0.2025], ["Ge", 0.6236, 0.8736, 0.2025], ["Si", 0.8764, 0.6264, 0.2025], ["Si", 0.9986, 0.2486, 0.1613], ["Ge", 0.2514, 0.0014, 0.1613], ["Si", 0.9986, 0.7486, 0.1613], ["Ge", 0.2514, 0.5014, 0.1613], ["Si", 0.4986, 0.2486, 0.1613], ["Ge", 0.7514, 0.0014, 0.1613], ["Si", 0.4986, 0.7486, 0.1613], ["Ge", 0.7514, 0.5014, 0.1613], ["Si", 0.1236, 0.1264, 0.121], ["Si", 0.3764, 0.3736, 0.121], ["Si", 0.1236, 0.6264, 0.121], ["Si", 0.3764, 0.8736, 0.121], ["Si", 0.6236, 0.1264, 0.121], ["Si", 0.8764, 0.3736, 0.121], ["Si", 0.6236, 0.6264, 0.121], ["Si", 0.8764, 0.8736, 0.121], ["Si", 0.9899, 0.007, 0.0819], ["Si", 0.2536, 0.2468, 0.0814], ["Si", 0.001, 0.4988, 0.0809], ["Si", 0.2513, 0.7492, 0.0816], ["Si", 0.5004, 0.0005, 0.0805], ["Si", 0.7521, 0.2466, 0.0796], ["Si", 0.498, 0.5027, 0.0832], ["Si", 0.7546, 0.7468, 0.0833], ["Ge", 0.1235, 0.3677, 0.041], ["Si", 0.3797, 0.1271, 0.0399], ["Ge", 0.116, 0.8757, 0.0459], ["Si", 0.3802, 0.627, 0.0423], ["Ge", 0.6202, 0.3759, 0.0434], ["Si", 0.8703, 0.1225, 0.0358], ["Ge", 0.6283, 0.8676, 0.0435], ["Si", 0.8796, 0.6288, 0.0426], ["Si", 0.0195, 0.2274, 0.9995], ["Ge", 0.2226, 0.017, 0.005], ["Si", 0.9868, 0.7675, 0.0035], ["Ge", 0.2747, 0.4804, 0.0024], ["Si", 0.4838, 0.2728, 0.0018], ["Ge", 0.7623, 0.96, 0.9945], ["Si", 0.5237, 0.7297, 0.0035], ["Ge", 0.7307, 0.5238, 0.0036], ["B", 0.592, 0.57, 0.6815], ["O", 0.5325, 0.6367, 0.8664], ["O", 0.8827, 0.872, 0.4045], ["B", 0.5182, 0.1148, 0.6472], ["B", 0.3447, 0.3958, 0.5866], ["B", 0.5419, 0.5006, 0.7785], ["O", 0.2888, 0.112, 0.7346], ["B", 0.7798, 0.278, 0.8867], ["O", 0.6312, 0.1279, 0.4166], ["O", 0.5926, 0.8039, 0.828], ["O", 0.9649, 0.4665, 0.4424], ["B", 0.5812, 0.7506, 0.8649], ["O", 0.2346, 0.5394, 0.956], ["B", 0.2932, 0.0182, 0.5219], ["O", 0.4523, 0.9819, 0.4388], ["O", 0.3965, 0.3346, 0.6977], ["O", 0.1473, 0.677, 0.8973], ["O", 0.5539, 0.9966, 0.6436], ["B", 0.9842, 0.4841, 0.6955], ["Si", 0.117, 0.6069, 0.9376], ["O", 0.902, 0.5425, 0.5591], ["O", 0.8707, 0.3982, 0.5083], ["O", 0.6474, 0.9518, 0.705], ["B", 0.6102, 0.2618, 0.9319], ["B", 0.6518, 0.6662, 0.7474], ["O", 0.1996, 0.2656, 0.6573], ["O", 0.8676, 0.362, 0.8938], ["B", 0.6475, 0.947, 0.6652], ["O", 0.889, 0.8606, 0.9851], ["O", 0.1243, 0.1394, 0.4152], ["O", 0.4894, 0.4899, 0.8145], ["B", 0.452, 0.1915, 0.5182], ["O", 0.1989, 0.6995, 0.7392], ["B", 0.2495, 0.8482, 0.6714], ["O", 0.6131, 0.8086, 0.8992], ["O", 0.152, 0.6354, 0.8036], ["O", 0.7544, 0.2437, 0.8497], ["O", 0.6771, 0.777, 0.7633], ["Si", 0.1822, 0.7243, 0.6066], ["O", 0.7211, 0.2262, 0.9189], ["O", 0.0175, 0.8686, 0.5494], ["O", 0.2309, 0.3633, 0.5752], ["B", 0.7788, 0.4393, 0.6678], ["B", 0.1106, 0.3727, 0.5823], ["O", 0.7921, 0.2938, 0.4427], ["O", 0.5878, 0.5609, 0.4385], ["O", 0.3465, 0.9201, 0.5043], ["O", 0.3322, 0.7814, 0.9092], ["Si", 0.3447, 0.2781, 0.6575], ["B", 0.9276, 0.8529, 0.5769], ["B", 0.235, 0.1202, 0.8457], ["O", 0.4062, 0.0924, 0.7934], ["O", 0.6722, 0.6447, 0.4951], ["O", 0.6154, 0.3893, 0.5488], ["B", 0.2667, 0.358, 0.8502], ["B", 0.7114, 0.1357, 0.8352], ["O", 0.4271, 0.3897, 0.4298], ["O", 0.9769, 0.0371, 0.4473], ["B", 0.3713, 0.0925, 0.9038], ["O", 0.8824, 0.7396, 0.5839], ["O", 0.128, 0.8438, 0.7844], ["O", 0.2104, 0.838, 0.856], ["O", 0.4802, 0.5799, 0.6646], ["O", 0.3922, 0.366, 0.6221], ["O", 0.303, 0.0577, 0.8729], ["B", 0.4555, 0.581, 0.8401], ["Si", 0.3482, 0.6369, 0.6619], ["O", 0.2373, 0.952, 0.6926], ["B", 0.817, 0.9821, 0.6265], ["O", 0.9628, 0.2993, 0.9625], ["O", 0.0669, 0.7028, 0.9701], ["O", 0.2959, 0.635, 0.6168], ["O", 0.0438, 0.5753, 0.7151], ["O", 0.8169, 0.1017, 0.6383], ["O", 0.79, 0.4672, 0.959], ["O", 0.208, 0.4483, 0.8303], ["Si", 0.8469, 0.9182, 0.8463], ["O", 0.037, 0.3734, 0.5499], ["O", 0.7906, 0.0435, 0.8295], ["B", 0.04, 0.1434, 0.4455], ["B", 0.102, 0.3412, 0.6543], ["B", 0.1372, 0.8973, 0.5527], ["O", 0.4609, 0.8148, 0.9713], ["B", 0.6253, 0.27, 0.5588], ["O", 0.5892, 0.127, 0.8276], ["O", 0.1802, 0.004, 0.5376], ["O", 0.1661, 0.0518, 0.8209], ["O", 0.314, 0.7812, 0.4428], ["B", 0.2344, 0.5673, 0.8236], ["O", 0.8046, 0.8083, 0.8179], ["O", 0.8915, 0.954, 0.5962], ["O", 0.2274, 0.2431, 0.8434], ["O", 0.7207, 0.7916, 0.4474], ["O", 0.374, 0.2101, 0.9161], ["O", 0.3845, 0.3705, 0.9863], ["O", 0.2453, 0.5639, 0.6877], ["O", 0.541, 0.3404, 0.9095], ["B", 0.513, 0.4501, 0.5372], ["B", 0.1585, 0.7265, 0.7761], ["O", 0.642, 0.573, 0.7745], ["O", 0.0588, 0.3787, 0.6186], ["O", 0.2508, 0.9287, 0.9629], ["O", 0.7459, 0.8995, 0.6456], ["Si", 0.7366, 0.2207, 0.6293], ["O", 0.5403, 0.1849, 0.5465], ["O", 0.4377, 0.9611, 0.7211], ["O", 0.0448, 0.3789, 0.6873], ["B", 0.3956, 0.3034, 0.4566], ["O", 0.3978, 0.1412, 0.6509], ["B", 0.2303, 0.7648, 0.8867], ["O", 0.4106, 0.4558, 0.5587], ["O", 0.5953, 0.0296, 0.7657], ["O", 0.0142, 0.2441, 0.4668], ["B", 0.53, 0.0802, 0.7956], ["O", 0.2873, 0.2483, 0.4494], ["O", 0.3469, 0.1289, 0.5232], ["O", 0.6871, 0.9422, 0.9489], ["O", 0.3782, 0.2843, 0.7659], ["O", 0.1342, 0.6272, 0.4196], ["O", 0.07, 0.6363, 0.5933], ["O", 0.7187, 0.2336, 0.5822], ["O", 0.6013, 0.2079, 0.6488], ["O", 0.1578, 0.8091, 0.6459], ["O", 0.6303, 0.6542, 0.7085], ["O", 0.8646, 0.505, 0.6877], ["B", 0.5919, 0.5627, 0.4793], ["Si", 0.91, 0.3495, 0.4657], ["B", 0.7023, 0.8862, 0.9131], ["B", 0.6427, 0.7477, 0.4743], ["O", 0.6205, 0.6319, 0.986], ["B", 0.3539, 0.1621, 0.7642], ["O", 0.3586, 0.3883, 0.8761], ["O", 0.3383, 0.6224, 0.8379], ["O", 0.469, 0.2688, 0.4869], ["B", 0.9531, 0.638, 0.5785], ["B", 0.6903, 0.7945, 0.8028], ["Si", 0.9069, 0.4109, 0.9367], ["B", 0.1628, 0.6095, 0.7142], ["Si", 0.4106, 0.8682, 0.4658], ["O", 0.9912, 0.9186, 0.8462], ["O", 0.4955, 0.4505, 0.7449], ["Si", 0.3725, 0.882, 0.9406], ["O", 0.1199, 0.1288, 0.9851], ["O", 0.2154, 0.8195, 0.5717], ["O", 0.0108, 0.5103, 0.9292], ["Si", 0.1236, 0.9116, 0.8266], ["O", 0.4353, 0.0058, 0.9241], ["O", 0.8054, 0.9064, 0.8918], ["O", 0.5091, 0.5046, 0.5012], ["O", 0.5287, 0.7941, 0.4798], ["B", 0.9372, 0.4386, 0.5402], ["B", 0.4228, 0.3138, 0.9003], ["O", 0.5725, 0.2186, 0.9677], ["B", 0.5563, 0.9802, 0.7306], ["O", 0.8073, 0.3337, 0.649], ["B", 0.3223, 0.0057, 0.7162], ["B", 0.4193, 0.3559, 0.7358], ["O", 0.662, 0.4791, 0.6666], ["O", 0.3517, 0.7782, 0.6754]]}, "structure_after_r2scan": {"lattice_angstrom": [[10.99, 0.0, 0.0], [0.0, 10.99, 0.0], [0.0, 0.0, 34.068]], "sites_fractional": [["Si", 0.9704, 0.9803, 0.4019], ["Si", 0.2377, 0.2307, 0.4035], ["Si", 0.0275, 0.5309, 0.4034], ["Si", 0.2389, 0.724, 0.4041], ["Si", 0.5188, 0.0358, 0.3986], ["Si", 0.7319, 0.2256, 0.4012], ["Si", 0.4953, 0.4849, 0.4037], ["Si", 0.7748, 0.7687, 0.4014], ["Ge", 0.1279, 0.3783, 0.366], ["Si", 0.3772, 0.1365, 0.3603], ["Ge", 0.1282, 0.8742, 0.3674], ["Si", 0.3773, 0.6188, 0.3641], ["Ge", 0.6308, 0.3757, 0.3632], ["Si", 0.8748, 0.1236, 0.3614], ["Ge", 0.6199, 0.8727, 0.3652], ["Si", 0.8834, 0.6294, 0.3631], ["Si", 0.0008, 0.252, 0.3235], ["Ge", 0.2515, 0.0002, 0.3232], ["Si", 0.0042, 0.7539, 0.3227], ["Ge", 0.2517, 0.4993, 0.322], ["Si", 0.5023, 0.2566, 0.3211], ["Ge", 0.7475, 0.9979, 0.3218], ["Si", 0.4978, 0.7476, 0.3235], ["Ge", 0.7566, 0.5039, 0.3226], ["Si", 0.1236, 0.1264, 0.2823], ["Si", 0.3764, 0.3736, 0.2823], ["Si", 0.1236, 0.6264, 0.2823], ["Si", 0.3764, 0.8736, 0.2823], ["Si", 0.6236, 0.1264, 0.2823], ["Si", 0.8764, 0.3736, 0.2823], ["Si", 0.6236, 0.6264, 0.2823], ["Si", 0.8764, 0.8736, 0.2823], ["Si", 0.9986, 0.0014, 0.2428], ["Si", 0.2514, 0.2486, 0.2428], ["Si", 0.9986, 0.5014, 0.2428], ["Si", 0.2514, 0.7486, 0.2428], ["Si", 0.4986, 0.0014, 0.2428], ["Si", 0.7514, 0.2486, 0.2428], ["Si", 0.4986, 0.5014, 0.2428], ["Si", 0.7514, 0.7486, 0.2428], ["Ge", 0.1236, 0.3736, 0.2025], ["Si", 0.3764, 0.1264, 0.2025], ["Ge", 0.1236, 0.8736, 0.2025], ["Si", 0.3764, 0.6264, 0.2025], ["Ge", 0.6236, 0.3736, 0.2025], ["Si", 0.8764, 0.1264, 0.2025], ["Ge", 0.6236, 0.8736, 0.2025], ["Si", 0.8764, 0.6264, 0.2025], ["Si", 0.9986, 0.2486, 0.1613], ["Ge", 0.2514, 0.0014, 0.1613], ["Si", 0.9986, 0.7486, 0.1613], ["Ge", 0.2514, 0.5014, 0.1613], ["Si", 0.4986, 0.2486, 0.1613], ["Ge", 0.7514, 0.0014, 0.1613], ["Si", 0.4986, 0.7486, 0.1613], ["Ge", 0.7514, 0.5014, 0.1613], ["Si", 0.1236, 0.1264, 0.121], ["Si", 0.3764, 0.3736, 0.121], ["Si", 0.1236, 0.6264, 0.121], ["Si", 0.3764, 0.8736, 0.121], ["Si", 0.6236, 0.1264, 0.121], ["Si", 0.8764, 0.3736, 0.121], ["Si", 0.6236, 0.6264, 0.121], ["Si", 0.8764, 0.8736, 0.121], ["Si", 0.9918, 0.0038, 0.0814], ["Si", 0.2516, 0.2479, 0.0815], ["Si", 0.0003, 0.4986, 0.0809], ["Si", 0.2513, 0.7484, 0.0814], ["Si", 0.5002, 1.0, 0.0806], ["Si", 0.7517, 0.246, 0.0797], ["Si", 0.4979, 0.5019, 0.083], ["Si", 0.753, 0.7476, 0.0829], ["Ge", 0.1201, 0.3667, 0.0402], ["Si", 0.3767, 0.1254, 0.0403], ["Ge", 0.1166, 0.8722, 0.0442], ["Si", 0.3769, 0.6235, 0.0415], ["Ge", 0.6188, 0.3738, 0.043], ["Si", 0.8684, 0.119, 0.036], ["Ge", 0.6242, 0.8659, 0.0424], ["Si", 0.8763, 0.6261, 0.0422], ["Si", 0.0158, 0.224, 0.9996], ["Ge", 0.2212, 0.018, 0.0042], ["Si", 0.9839, 0.7633, 0.0031], ["Ge", 0.2724, 0.4755, 0.0017], ["Si", 0.4799, 0.2702, 0.0025], ["Ge", 0.7624, 0.954, 0.994], ["Si", 0.5204, 0.7251, 0.0031], ["Ge", 0.7268, 0.5211, 0.0032], ["B", 0.5627, 0.571, 0.683], ["O", 0.5226, 0.6269, 0.8642], ["O", 0.8735, 0.8734, 0.4099], ["B", 0.4846, 0.1162, 0.6432], ["B", 0.2779, 0.3904, 0.5835], ["B", 0.5093, 0.5035, 0.7759], ["O", 0.2668, 0.11, 0.7293], ["B", 0.7719, 0.2626, 0.8863], ["O", 0.6263, 0.1275, 0.4153], ["O", 0.5828, 0.7956, 0.8273], ["O", 0.9587, 0.4701, 0.4409], ["B", 0.5752, 0.7398, 0.864], ["O", 0.2244, 0.5261, 0.9547], ["B", 0.321, 0.0051, 0.5193], ["O", 0.4292, 0.9945, 0.4347], ["O", 0.3737, 0.3388, 0.6923], ["O", 0.1353, 0.666, 0.8969], ["O", 0.5228, 0.0004, 0.6362], ["B", 0.9605, 0.4769, 0.7058], ["Si", 0.1069, 0.5962, 0.9378], ["O", 0.8924, 0.5662, 0.5446], ["O", 0.8602, 0.3927, 0.5053], ["O", 0.626, 0.9516, 0.6955], ["B", 0.6027, 0.2503, 0.9322], ["B", 0.6231, 0.6725, 0.7463], ["O", 0.165, 0.2616, 0.6611], ["O", 0.8572, 0.3488, 0.8938], ["B", 0.6217, 0.9523, 0.6557], ["O", 0.889, 0.8567, 0.9831], ["O", 0.1232, 0.1392, 0.4136], ["O", 0.4604, 0.4855, 0.812], ["B", 0.4585, 0.203, 0.519], ["O", 0.1924, 0.685, 0.7424], ["B", 0.2264, 0.8449, 0.667], ["O", 0.6146, 0.7917, 0.8982], ["O", 0.1359, 0.6261, 0.8064], ["O", 0.7506, 0.2262, 0.8491], ["O", 0.6645, 0.7781, 0.7622], ["Si", 0.164, 0.7208, 0.6022], ["O", 0.7105, 0.2107, 0.9177], ["O", 0.0231, 0.8945, 0.5472], ["O", 0.1575, 0.3682, 0.5781], ["B", 0.7524, 0.4313, 0.6798], ["B", 0.0438, 0.3763, 0.5929], ["O", 0.791, 0.2912, 0.4398], ["O", 0.5499, 0.5605, 0.4409], ["O", 0.3811, 0.9068, 0.5041], ["O", 0.3185, 0.772, 0.9104], ["Si", 0.3088, 0.2767, 0.655], ["B", 0.9218, 0.8743, 0.5696], ["B", 0.2441, 0.1134, 0.8415], ["O", 0.3949, 0.0973, 0.7856], ["O", 0.6163, 0.6532, 0.4979], ["O", 0.5519, 0.4362, 0.5533], ["B", 0.257, 0.3497, 0.852], ["B", 0.6982, 0.1304, 0.8302], ["O", 0.4234, 0.3723, 0.4245], ["O", 0.9752, 0.0412, 0.4469], ["B", 0.3787, 0.0786, 0.8988], ["O", 0.8726, 0.7607, 0.5716], ["O", 0.1234, 0.8343, 0.7861], ["O", 0.1886, 0.8405, 0.8604], ["O", 0.4562, 0.5741, 0.6622], ["O", 0.3399, 0.361, 0.6168], ["O", 0.3292, 0.0527, 0.8634], ["B", 0.4382, 0.5752, 0.84], ["Si", 0.3228, 0.6293, 0.66], ["O", 0.2151, 0.9489, 0.6882], ["B", 0.7888, 0.9988, 0.6154], ["O", 0.9563, 0.2919, 0.9621], ["O", 0.0636, 0.6957, 0.9699], ["O", 0.2692, 0.6247, 0.6152], ["O", 0.0258, 0.5747, 0.7189], ["O", 0.7785, 0.119, 0.6251], ["O", 0.7782, 0.4562, 0.9584], ["O", 0.1912, 0.4414, 0.8352], ["Si", 0.8331, 0.9143, 0.8435], ["O", 0.9501, 0.3685, 0.5669], ["O", 0.761, 0.0267, 0.8236], ["B", 0.0396, 0.1464, 0.4439], ["B", 0.0688, 0.3392, 0.6642], ["B", 0.1461, 0.8983, 0.5487], ["O", 0.4553, 0.8074, 0.9703], ["B", 0.589, 0.3239, 0.565], ["O", 0.5803, 0.1417, 0.8172], ["O", 0.2037, 0.9942, 0.5316], ["O", 0.1668, 0.0444, 0.8195], ["O", 0.316, 0.7801, 0.4416], ["B", 0.2165, 0.56, 0.8278], ["O", 0.7954, 0.7969, 0.8172], ["O", 0.8732, 0.9725, 0.5876], ["O", 0.2257, 0.2355, 0.8409], ["O", 0.7434, 0.7208, 0.4457], ["O", 0.3687, 0.1921, 0.9148], ["O", 0.3824, 0.3663, 0.9845], ["O", 0.2206, 0.5593, 0.687], ["O", 0.5323, 0.328, 0.9096], ["B", 0.4437, 0.4668, 0.5362], ["B", 0.1489, 0.7158, 0.779], ["O", 0.6076, 0.5786, 0.7727], ["O", 0.0158, 0.3892, 0.6317], ["O", 0.2519, 0.9369, 0.9605], ["O", 0.72, 0.9134, 0.6342], ["Si", 0.7012, 0.2405, 0.6319], ["O", 0.5347, 0.22, 0.5505], ["O", 0.4186, 0.9628, 0.7138], ["O", 0.0215, 0.3695, 0.6996], ["B", 0.3941, 0.2979, 0.4553], ["O", 0.3636, 0.1414, 0.6465], ["B", 0.215, 0.7586, 0.8886], ["O", 0.3333, 0.4384, 0.5512], ["O", 0.5806, 0.036, 0.7563], ["O", 0.0151, 0.2501, 0.464], ["B", 0.5193, 0.0889, 0.7868], ["O", 0.2866, 0.2401, 0.4497], ["O", 0.3732, 0.1158, 0.5216], ["O", 0.6837, 0.9275, 0.9484], ["O", 0.3474, 0.2873, 0.7601], ["O", 0.1334, 0.6267, 0.4193], ["O", 0.0475, 0.6426, 0.5874], ["O", 0.6811, 0.3149, 0.5915], ["O", 0.5665, 0.2083, 0.6492], ["O", 0.1377, 0.8099, 0.6402], ["O", 0.592, 0.6646, 0.7079], ["O", 0.8381, 0.4935, 0.701], ["B", 0.5373, 0.5735, 0.481], ["Si", 0.9058, 0.3502, 0.4629], ["B", 0.6984, 0.8766, 0.9121], ["B", 0.6412, 0.7324, 0.4674], ["O", 0.618, 0.6295, 0.9847], ["B", 0.3327, 0.1637, 0.7581], ["O", 0.3478, 0.3778, 0.8783], ["O", 0.321, 0.6172, 0.8409], ["O", 0.4687, 0.2787, 0.4868], ["B", 0.9382, 0.6554, 0.5678], ["B", 0.6803, 0.7889, 0.8022], ["Si", 0.8964, 0.4013, 0.9366], ["B", 0.1464, 0.6034, 0.7164], ["Si", 0.4185, 0.8703, 0.4601], ["O", 0.9764, 0.9291, 0.8412], ["O", 0.462, 0.4577, 0.7414], ["Si", 0.3685, 0.8754, 0.9396], ["O", 0.1171, 0.1278, 0.9843], ["O", 0.2121, 0.8094, 0.5674], ["O", 0.9972, 0.5039, 0.929], ["Si", 0.1137, 0.9095, 0.827], ["O", 0.4384, 0.9878, 0.9184], ["O", 0.7958, 0.9082, 0.8893], ["O", 0.4423, 0.5242, 0.5007], ["O", 0.5548, 0.8169, 0.4581], ["B", 0.9035, 0.4432, 0.5393], ["B", 0.4143, 0.3005, 0.9011], ["O", 0.5675, 0.2118, 0.9685], ["B", 0.5382, 0.9826, 0.7224], ["O", 0.7766, 0.3208, 0.6634], ["B", 0.3015, 0.0044, 0.7109], ["B", 0.3901, 0.3608, 0.731], ["O", 0.639, 0.4779, 0.6738], ["O", 0.3253, 0.7715, 0.6726]]}, "definitions": "The barrier for holes is the channel's valence edge less the insulator's, and that for electrons is the insulator's conduction edge less the channel's. By our own rule, the glass's valence edge passes over one filled level for every 20 anions, which in oxides usually puts it 0.2 to 0.7 eV under the highest, and with nitrogen can put it further. Its conduction edge passes over up to as many empty levels that are spread over fewer than ten atoms.", "run_times": ["r²SCAN and HSE06 on the channel's crystal in our DFT code (8 atoms): 120 s on 16 vCPUs (Intel Xeon).", "melt, quench and vibrations of the glass with PET-MAD, 6 runs (130 atoms): 3,027 to 3,882 s each on 4 vCPUs (AMD EPYC).", "r²SCAN relaxation of the glass in our DFT code, 6 runs (130 atoms): 197 to 810 s each on 16 vCPUs (AMD EPYC, Intel Xeon).", "levels of the glass in our DFT code, once with HSE06 and twice with dielectric-dependent PBE0, 6 runs (130 atoms): 247 to 446 s each on 16 vCPUs (AMD EPYC).", "melt and quench of the insulator on the channel with PET-MAD, 10 runs (247 atoms): 653 to 1,836 s each on 16 vCPUs (AMD EPYC, Intel Xeon).", "r²SCAN relaxation of the stack in our DFT code, 10 runs (247 atoms): 145 to 438 s each on 16 vCPUs (AMD EPYC, Intel Xeon)."]}